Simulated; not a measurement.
{"step": "cyclo[CCCH2CH2CCHCH2CH]* → cyclo[CCCH2CH2CCCH2CH]* + H*", "face": "Ru(0001)", "about": "Part of a network of reactions for the thermal atomic layer deposition of Ru on itself. The slab was cut from the crystal at rev-vdW-DF2's lattice (a = 2.711, c = 4.276 Å), and is 6.4 Å thick, with its lowest 50% of atoms held. In rev-vdW-DF2's tests of this slab with Cl, CO and an adatom, a finer k-mesh than the energies' moved an energy of adsorption by up to 0.01 eV (0.5%), a wider cell (where the site was the same) by 0.01 eV (0.6%), and more held layers by 0.07 eV (3.3%), where the percentages are of those energies' mean size.", "method": "Plane-wave PAW DFT in our DFT code. rev-vdW-DF2 made the structures and vibrations, from starts that learned potentials proposed, and r²SCAN+rVV10, optB88-vdW and RPBE are single points on those structures. optB88-vdW is close kin to rev-vdW-DF2, so their agreement shows little, and RPBE has no dispersion, so it binds large fragments too weakly. A star marks what is adsorbed. Each fragment is alone in its cell on a clean face, where a film that grows is crowded and rough. Energies are electronic, with no zero-point energy unless they say so. The slab is Ru64, with its lowest 32 atoms held, in a cell of 1.02 nm² by 22.5 Å, with a dipole correction. Its k-mesh is 2×2 shifted for structures and 3×3 shifted for energies, which are extrapolated from a Gaussian smearing of 0.2 eV. Each energy had a search for lower electronic states. rev-vdW-DF2's also tested for a magnet, and the other methods have spin only where it found one. Wavenumbers are with the slab held still, so by the reduced mass the stretch of a bond to one of its atoms is too low, by up to about half where that atom is much the lighter. Reactants and products are each at their lowest found, and apart, from runs that aren't among those timed here. Atoms count as bonded within 1.22 times the sum of their covalent radii plus 0.1 Å, and hollows of different stacking aren't told apart.", "search": "The learned potential PET-MAD began 18 scans and 40 guesses with the bonds half made, and refined the lowest, which it also tried at 24 other places. Another learned potential climbed from 32 copies of the lowest tops. DFT tried 1 of the lowest paths, and a lower one may exist. Moves between sites and conformers are taken to be faster than the step. One calculator jumped between all these structures, which is the likely cause of any warning on its trajectory's energy.", "known_errors": ["Against 15 barriers of small molecules on Ru, Rh, Ir and NiAl, derived from measurements (three are those of functionals that match molecular beams, one of them RPBE), the mean absolute error was 0.41 eV (46% of the mean size) in rev-vdW-DF2, 0.50 (55%) in r²SCAN+rVV10, 0.35 (39%) in optB88-vdW and 0.16 (18%) in RPBE. On average rev-vdW-DF2 put the 7 from the gas 0.56 eV (77%) too low, the 5 splittings on the surface 0.29 eV (31%) too low and the 3 recombinations 0.28 eV (22%) too high. In rev-vdW-DF2, 29 differences between them of over 0.2 eV (0.87 on average) were 58% off, and 86% had the right sign. So rev-vdW-DF2 missed our pass mark (0.2 eV and 25%, with differences under 50% off and 85% right in sign). RPBE met it. Trends between faces are barely tested. No measured case had a halogen, a precursor or a large ligand, or was on Mo or a silicide.", "A random 162 steps were searched again on PET-MAD alone, about three times as hard and from another seed. In rev-vdW-DF2 its top was over 0.1 eV lower (about 14% of a typical barrier) in 24, and that much higher in 11. Only 10 of the lower ones were converged saddles that lead to the products, and those were at most 0.5 eV lower.", "As a test of the program alone, VASP made r²SCAN+rVV10 single points on the same structures for 1099 steps of smaller fragments without spin. Its barriers differed from our DFT code's by a mean 0.004 eV (0.6% of their mean size), and by at most 0.03."], "outcome": "The top is a saddle that was converged on DFT's forces, with a negative curvature along its mode. DFT relaxations from its two sides gave the structures before and after it. Those could stop at 0.05 eV/Å, so either may be a shelf and no true minimum.", "top_above_the_reactants_eV": {"rev-vdW-DF2": 0.26, "r²SCAN+rVV10": 0.22, "optB88-vdW": 0.32, "RPBE": 0.32, "range": "0.10 eV, 36% of their mean size (0.10 eV without RPBE)"}, "reaction_energy_eV": {"rev-vdW-DF2": -0.38, "r²SCAN+rVV10": -0.47, "optB88-vdW": -0.32, "RPBE": -0.32, "range": "0.15 eV, 40% of their mean size (0.15 eV without RPBE)", "signs": "agree"}, "rates": {"about": "By transition-state theory, at kT/h over the highest in free energy of the top and the two sides, with no tunnelling, diffusion or count of equivalent paths. Where two fragments meet, a constant is per site, and is to be multiplied by both coverages. The adsorbate's atoms vibrate harmonically on a rigid slab, with imaginary modes and those under 50 cm⁻¹ raised to that, which understates the entropy of what is loosely bound.", "°C": [200, 300, 400], "forward": {"rev-vdW-DF2_zero_point_change_to_the_top_eV": -0.11, "rev-vdW-DF2_prefactor_over_the_top_at_300_°C_per_s": "1.0e+13", "log10_rate_constant_per_s": {"rev-vdW-DF2": [11.3, 11.7, 11.9], "r²SCAN+rVV10": [11.8, 12.1, 12.3], "optB88-vdW": [10.7, 11.2, 11.5], "RPBE": [10.8, 11.2, 11.5], "range": [1.1, 0.9, 0.8], "range_without_RPBE": [1.1, 0.9, 0.8]}}, "backward": {"rev-vdW-DF2_zero_point_change_to_the_top_eV": -0.01, "rev-vdW-DF2_prefactor_over_the_top_at_300_°C_per_s": "9.2e+12", "log10_rate_constant_per_s": {"rev-vdW-DF2": [6.2, 7.4, 8.3], "r²SCAN+rVV10": [5.7, 7.0, 7.9], "optB88-vdW": [6.2, 7.4, 8.3], "RPBE": [6.2, 7.4, 8.3], "range": [0.5, 0.4, 0.4], "range_without_RPBE": [0.5, 0.4, 0.4]}}}, "in_rev-vdW-DF2": {"apart": {"cyclo[CCCH2CH2CCHCH2CH]*": "C to 3 Ru (×2); C to 2 Ru; C to 1 Ru (×2)", "cyclo[CCCH2CH2CCCH2CH]*": "C to 3 Ru (×2); C to 2 Ru (×2); C to 1 Ru", "H*": "H to 3 Ru"}, "along_the_path": {"before": {"eV_against_the_top_on_the_structures_mesh": -0.11, "parting_C10–H11_Å": 1.18, "bonded": "C to 3 Ru (×2); C to 2 Ru (×2); H to 1 Ru; C to 1 Ru"}, "top": {"eV_against_the_top_on_the_structures_mesh": 0.0, "parting_C10–H11_Å": 1.5, "bonded": "C to 3 Ru; C to 2 Ru (×3); H to 1 Ru; C to 1 Ru"}, "after": {"eV_against_the_top_on_the_structures_mesh": -0.54, "parting_C10–H11_Å": 2.67, "bonded": "C to 3 Ru (×2); C to 2 Ru (×2); H to 3 Ru; C to 1 Ru"}}, "at_the_top": {"bonds_to_the_slab_Å": {"C1–Ru(s)": [2.0, 2.23, 2.43], "C2–Ru(s)": [2.12, 2.13], "C9–Ru(s)": [2.08, 2.18], "C10–Ru(s)": [2.07, 2.33], "H11–Ru(s)": [1.69], "C15–Ru(s)": [2.2]}, "own_bonds_Å": {"C1–C2": 1.43, "C2–C3": 1.53, "C3–C6": 1.56, "C6–C9": 1.53, "C9–C10": 1.41, "C10–C12": 1.52, "C1–C15": 1.45, "C12–C15": 1.53}, "bader_charge_e": -1.01, "bader_charges_e": {"C1": -0.34, "C2": -0.28, "C3": 0.05, "C6": 0.04, "C9": -0.27, "C10": -0.23, "C12": 0.05, "C15": -0.1}, "work_function_eV": {"clean": 5.3, "with_it": 4.32}, "d_band_centre_of_the_bonded_atoms_when_clean_eV": -1.46, "largest_move_of_a_slab_atom_Å": 0.17, "wavenumbers_cm-1": "798i 108 147 197 211 248 272 313 348 389 416 436 506 554 590 625 676 694 778 784 821 843 896 939 957 996 1013 1044 1114 1139 1152 1185 1233 1243 1266 1321 1342 1409 1414 1439 1744 2807 2888 2916 2945 2973 2988 3009", "structure_Å": "C1 0.00 0.00 1.54; C2 -0.53 -1.32 1.67; C3 -1.25 -1.74 2.96; H4 -1.05 -2.80 3.19; H5 -0.86 -1.14 3.80; C6 -2.78 -1.53 2.77; H7 -3.22 -2.49 2.41; H8 -3.27 -1.33 3.74; C9 -3.12 -0.44 1.76; C10 -2.61 0.87 1.81; H11 -3.64 1.96 1.63; C12 -1.61 1.42 2.81; H13 -1.67 0.88 3.78; H14 -1.82 2.48 3.01; C15 -0.23 1.29 2.17; H16 0.61 1.74 2.71; Ru(s) 1.25 -0.50 0.05; Ru(s) -0.23 1.92 0.07; Ru(s) -1.67 -0.44 0.12; Ru(s) -0.27 -2.74 0.10; Ru(s) -4.33 -0.50 0.06; Ru(s) -2.99 1.94 0.07"}}, "run_times": ["a search for a fragment's poses with the learned potential PET-MAD (80 atoms): 690 s on 16 vCPUs (Intel Xeon).", "a search for a step's saddles with the learned potential PET-MAD (80 atoms): 574 s on 16 vCPUs (AMD EPYC).", "rev-vdW-DF2 search for a saddle and its ends in our DFT code, with the learned potential PET-MAD choosing the steps (80 atoms): 306 s on 16 vCPUs (AMD EPYC).", "rev-vdW-DF2 relaxation of a slab in our DFT code (64 atoms): 29 s on 16 vCPUs (AMD EPYC).", "rev-vdW-DF2 single point on a slab in our DFT code, with a search for lower electronic states, 3 runs (64 to 80 atoms): 16 to 310 s each on 16 vCPUs (AMD EPYC).", "r²SCAN+rVV10 single point on a slab in our DFT code, with a search for lower electronic states, 2 runs (64 to 80 atoms): 130 to 448 s each on 16 vCPUs (AMD EPYC, Intel Xeon).", "optB88-vdW single point on a slab in our DFT code, with a search for lower electronic states, 2 runs (64 to 80 atoms): 32 to 57 s each on 16 vCPUs (AMD EPYC, Intel Xeon).", "RPBE single point on a slab in our DFT code, with a search for lower electronic states, 2 runs (64 to 80 atoms): 24 to 63 s each on 16 vCPUs (AMD EPYC, Intel Xeon).", "searches for saddles and their ends with a learned potential, and not DFT (80 atoms): 9 s on one shared H100.", "rev-vdW-DF2 force constants of an adsorbate by finite differences in our DFT code, 3 runs (80 atoms): 402 to 873 s each on 16 vCPUs (AMD EPYC, Intel Xeon)."]}